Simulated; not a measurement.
{"formula": "Rb3Ti2Cl9", "space_group": "Cmc2_1", "property": "surface energy and band edges", "of": {"face": "(1 1 0)", "termination": "Rb, with Cl at 0.09 Å beneath it as cut"}, "method": {"name": "r²SCAN+U+rVV10 (U = 1.4 eV on Ti) on a slab", "program": "dft"}, "notes": ["The cut parts a slightly buckled plane of atoms, and a face that ends in the whole plane can have very different values.", "The cut breaks 16.1 Rb–Cl (3.49 to 3.81 Å) bonds per nm², for the two new faces together.", "In the slab, the orbitals that have a U started from the crystal's own filling. The free atoms were slightly shaken. The outer ions' other fillings weren't searched, and one may lie lower.", "The slab is bare and stoichiometric. A learned potential (PET-OMat) chose its cut and starting positions, from which r²SCAN+U+rVV10 relaxed it.", "The remaining notes are on the crystal's structure and ground state.", "In our tests on five chlorides and bromides, the gap in r²SCAN with a U was up to 1.5 eV too narrow.", "r²SCAN+U+rVV10 can choose the wrong magnetic order, or give one to a crystal that really has none.", "A U can give moments to a compound with one d electron that really has none, as it does the metal SrVO₃, and VO₂, whose ions really pair.", "With a U, an order of the d orbitals can distort a crystal far more than it really does."], "caution": "Some of these results are doubtful; see the notes after them.", "structure": {"cell": {"a": 6.972, "b": 12.233, "c": 17.652}, "sites": [["Rb", "4a", 0, 0.0071, 0], ["Rb", "4a", 0, 0.3246, 0.3247], ["Rb", "4a", 0, 0.3365, 0.6774], ["Ti", "4a", 0, 0.3373, 0.0951], ["Ti", "4a", 0, 0.3428, 0.9085], ["Cl", "4a", 0, 0.1707, 0.1634], ["Cl", "4a", 0, 0.1785, 0.838], ["Cl", "4a", 0, 0.4986, 0.0048], ["Cl", "8b", 0.2375, 0.2592, 0.0004], ["Cl", "8b", 0.245, 0.4253, 0.8386], ["Cl", "8b", 0.2481, 0.0867, 0.6632]], "relaxed_in": "r²SCAN+U+rVV10 (U = 1.4 eV on Ti)", "starting_structure": "a calculated one from the Materials Cloud three-dimensional crystals database, as copied in the data set Massive Atomic Diversity", "slab": {"atoms": 56, "thickness_A": 12.1, "surface_cell": {"a": 7.04, "b": 17.65, "gamma": 90.0}}}, "values": {"surface_energy_J_per_m2": null, "ionisation_energy_eV": null, "electron_affinity_eV": null}, "ground_state": {"method": "r²SCAN+U+rVV10", "program": "dft", "energy_above_hull_meV_per_atom": 0, "magnetic_order": "ferromagnetic", "kind_of_order_is_decided_in_this_method": false}, "notes_on_the_results": {"notes": ["The slab, or the cell that it's set against, may not have kept the crystal's state of spins and orbitals. So its figures are unreliable, and none is given as a value.", "The remaining notes are on the crystal's structure and ground state.", "The crystal's relaxation began in space group P6_3/mmc with 28 atoms in the primitive cell, and didn't keep that symmetry.", "The magnetic order is undecided, since the lowest states are too close to rank with confidence.", "The gap depends on the order: in r²SCAN+U+rVV10 and on the same k-points, another state, with opposed spins and no net moment, has a gap that is 0.05 eV wider."], "on_the_method": {"known_error": "None applies, since it gives no value."}}, "run_times": {"this_property": ["The learned potential PET-OMat, first guess at the structure, which DFT may not use (28 atoms): 8 s on 4 vCPUs (AMD EPYC).", "The learned potential PET-OMat, screening and relaxations of candidate slabs, 5 runs: from 69 s (at most 96 atoms, 1 face) to 5.3 min (at most 200 atoms, 2 faces) on 16 vCPUs (AMD EPYC), summing to 15 min.", "r²SCAN+U+rVV10 relaxation in a fixed cell, 10 runs (spin-polarised): from 89 s (28 atoms, 24 k-points, 5 steps) to 11 min (56 atoms, 3 k-points, cell with vacuum, 13 steps) on 16 vCPUs (AMD EPYC), summing to 68 min.", "r²SCAN+U+rVV10 single point, 17 runs (spin-polarised): from 21 s (28 atoms, 18 k-points) to 5.5 min (84 atoms, 9 k-points, cell with vacuum) on 16 vCPUs (AMD EPYC), summing to 31 min.", "r²SCAN+U+rVV10 single point with band energies, 3 runs (spin-polarised): from 16 s (28 atoms, 12 k-points, bands at 1 k-point) to 5.5 min (84 atoms, 10 k-points, bands at 11 k-points, cell with vacuum) on 16 vCPUs (AMD EPYC), summing to 9.8 min.", "HSE06 single point (28 atoms, 12 k-points, spin-polarised): 69 s on 32 vCPUs (AMD EPYC).", "HSE06 single point, with its SCF unconverged, 4 runs (56 atoms, spin-polarised, cell with vacuum): from 6.9 min (2 k-points) to 13 min (3 k-points) on 32 vCPUs (AMD EPYC), summing to 39 min.", "Together these used 54 vCPU-hours.", "These runs were for 5 cuts of its faces together."]}}